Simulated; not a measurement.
{"formula": "USc2NbC4", "space_group": "P2/m", "property": "orbital make-up of the electronic states", "method": {"name": "r²SCAN, with Löwdin's projections of the states", "program": "our DFT code", "known_error": "In our tests on 61 crystals, our DFT code and VASP agreed within 0.05 eV on a centre and 1 point on a share nine times in ten, but another choice of orbitals often changes a share by 10 to 60% of itself, and typically moves a centre by 0.1 eV, or by 0.3 for an early metal's d and 0.7 for a metal's p."}, "notes": ["Our DFT code projects the states on free atoms' orbitals, made orthogonal by Löwdin's method, and our own script averages over energy, so counts and shares are approximate.", "A shell's centre is the mean energy of the middle 80% of its filled states, over all its element's atoms, and its marks are the means around their 10% and 90% points. Its count includes its share of the bonds, so a formally empty shell has one too.", "Energies are from the Fermi level, and states are counted down to −12 eV, or −17 for U 6d, Sc 3d, Nb 4d and C 2p. A shell may have gaps between its marks, so its centre is a mean and needn't be a level. Weight in a distant band can pull a mark far out, and the centre too.", "In reality the 5f states of U are much changed by spin–orbit coupling and by correlation, which are left out, so their figures are only a rough guide.", "Densities of states are of both spins, and are converged to about 5%, except beside narrow peaks and in dips. Those at the Fermi level are averaged over about 0.1 eV, so beside a steep edge they take in its tail.", "The rest of the states lies in shells that aren't named, such as most elements' outer s, or in no orbital, as between the atoms. Most metals' empty p shells aren't projected on, so their neighbours' counts and shares take in part of that weight.", "The d shells of U and Sc are wide enough to take in part of the neighbours' states, so their weight in the filled states and at the Fermi level can be too high.", "The remaining notes are on the crystal's structure and ground state.", "In our tests against measurement, r²SCAN bound uranium's carbides too weakly, by 0.05 to 0.3 eV per atom, and most where they have least carbon.", "DFT can miss strong correlation in the 5f bands of uranium, so the real states at the Fermi level may be quite different."], "structure": {"cell": {"a": 5.69, "b": 3.327, "c": 5.794, "beta": 109.22}, "sites": [["U", "1a", 0, 0, 0], ["Sc", "1e", 0.5, 0.5, 0], ["Sc", "1g", 0.5, 0, 0.5], ["Nb", "1f", 0, 0.5, 0.5], ["C", "2m", 0.2331, 0, 0.7432], ["C", "2n", 0.2342, 0.5, 0.2548]], "relaxed_in": "r²SCAN", "starting_structure": "a calculated one from the Alexandria database"}, "values": {"filled_shells": {"U 6d": {"electrons_per_atom": 3.0, "centre_eV": null, "lower_mark_eV": null, "upper_mark_eV": -1.8}, "U 5f": {"electrons_per_atom": 2.6, "centre_eV": -1.71, "lower_mark_eV": -4.3, "upper_mark_eV": -0.3}, "Sc 3d": {"electrons_per_atom": 1.7, "centre_eV": null, "lower_mark_eV": null, "upper_mark_eV": -0.9}, "Nb 4d": {"electrons_per_atom": 3.7, "centre_eV": null, "lower_mark_eV": null, "upper_mark_eV": -1.3}, "C 2p": {"electrons_per_atom": 3.2, "centre_eV": -2.63, "lower_mark_eV": -4.3, "upper_mark_eV": -1.2}}, "states_at_the_fermi_level_per_eV_per_atom": 0.46, "mean_states_per_eV_per_atom_in_ranges_from_the_fermi_level": {"−1.5 to 0 eV": 0.47, "−0.3 to 0 eV": 0.31, "0 to 0.3 eV": 0.56, "0 to 1.5 eV": 0.91}, "shares_at_the_fermi_level_percent": {"U 5f": 49, "Sc 3d": 19, "C 2p": 13, "Nb 4d": 13, "U 6d": 4, "the rest": 2}, "states_at_the_fermi_level_per_eV_per_atom_of_its_element": {"U 6d": 0.15, "U 5f": 1.83, "Sc 3d": 0.35, "Nb 4d": 0.48, "C 2p": 0.12}}, "ground_state": {"method": "r²SCAN", "program": "our DFT code", "energy_above_hull_meV_per_atom": 7, "magnetic_order": "none"}, "notes_on_the_results": {"notes": ["Part of U 6d lies far down, among the s bands, which pull its lower mark down to −10.6 eV, and can pull its centre too, which comes out at −4.81 eV, so neither is given as a value.", "Part of Sc 3d lies far down, among the s bands, which pull its lower mark down to −8.2 eV, and can pull its centre too, which comes out at −2.66 eV, so neither is given as a value.", "Part of Nb 4d lies far down, among the s bands, which pull its lower mark down to −8.8 eV, and can pull its centre too, which comes out at −3.43 eV, so neither is given as a value.", "Within 1.5 eV of the Fermi level the density of states, per eV and atom and averaged over about 0.1 eV, is highest (1.41) at +1.15 eV. Within 1.5 eV of the Fermi level it is lowest (0.095) at −0.55 eV."]}, "run_times": {"this_property": ["Our DFT code, r²SCAN single point with density of states (8 atoms, 539 k-points, 2,880-point k-mesh for the density of states): 30 s on 16 vCPUs (AMD EPYC)."]}}